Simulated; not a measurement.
{"formula": "BaPdV2O8", "space_group": "P-3", "property": "refractive index and optical absorption", "method": {"name": "r²SCAN by independent particles, moved to HSE06's gap, without excitons, local fields, phonons or spin–orbit coupling", "program": "dft", "known_error": "In our tests on 54 crystals with direct gaps over 1.2 eV, it missed the refractive index measured below the gap by 3% on average, while Abbe numbers were about a quarter too high, and absorption near the edge was often only half the measured."}, "notes": ["If this gap lies between the filled and the empty d levels of Pd, excitations within that shell can absorb light far below it.", "The onsets share the error of HSE06's gap. We have no test on such crystals, and in our tests on nine compounds of Pd, Pt or Ir without moments, none an oxide, fluoride or chloride, HSE06 missed the measured gap by 0.3 eV on average, either way.", "Coordinates of k are in the reciprocal axes of the conventional cell.", "The remaining notes are on the crystal's structure and ground state.", "In our tests on thirteen oxides of pentavalent V, the gap in r²SCAN was from 13% narrower than the measured one to 30% wider, and more often wider."], "structure": {"cell": {"a": 5.148, "c": 7.414}, "sites": [["Ba", "1a", 0, 0, 0], ["Pd", "1b", 0, 0, 0.5], ["V", "2d", "1/3", "2/3", 0.2785], ["O", "2d", "1/3", "2/3", 0.0553], ["O", "6g", 0.0368, 0.3176, 0.3366]], "relaxed_in": "r²SCAN", "starting_structure": "a calculated one from the Alexandria database"}, "values": {"refractive_index_at_long_wavelengths": 2.22, "electronic_permittivity": 4.95, "refractive_index_at_589_nm": 2.34, "refractive_index_at_589_nm_by_polarisation": {"across c": 2.36, "along c": 2.3}, "birefringence_at_long_wavelengths": 0.022, "birefringence_at_589_nm": 0.056, "abbe_number": 13, "onset_of_direct_absorption_at_1_per_μm_eV": 3.45, "onset_above_band_gap_eV": 0.11, "onset_of_direct_absorption_at_10_per_μm_eV": 3.58, "direct_absorption_at_589_nm_per_μm": 0, "efficiency_of_an_ideal_solar_cell_0.5_μm_thick_by_direct_absorption_percent": 1.4}, "ground_state": {"method": "r²SCAN", "program": "dft", "energy_above_hull_meV_per_atom": 23, "magnetic_order": "none"}, "notes_on_the_results": {"notes": ["Every transition is moved up by 1.25 eV, which makes the least direct gap 3.45 eV, as in HSE06. The band gap in HSE06 is 3.34 eV, and without phonons nothing is absorbed between the two.", "The transition across r²SCAN's least direct gap, at a point near k = (0.43, −0.24, 0.35), is weak: its Kane energy 2|p|²/m is 0.06 eV, as a mean over polarisations (0.08 across c and 0.00 along c). No transition at that point up to 3.0 eV higher has a mean Kane energy of 1 eV.", "The polarisations' onsets lie close together: their spread, from where one reaches 1 per μm to where all do, is 0.06 eV.", "Up to 10 eV, the mean ε₂, smoothed, has 5 peaks, of which the lowest in energy and the most prominent are 3.5 at 3.7 eV, 6.1 at 4.4 eV, 8.1 at 6.9 eV and 5.4 at 9.6 eV."]}, "run_times": {"this_property": ["HSE06 single point with band energies (12 atoms, 75 k-points, bands at 6 k-points): 22 s on 16 vCPUs (AMD EPYC).", "r²SCAN single point with independent-particle optics, 2 runs (12 atoms, 150 k-points): 13 s (1 k-point for the optics, 38 empty bands) and 8.7 min (57 empty bands) on 4 vCPUs (AMD EPYC).", "Together these used 41 vCPU-minutes."]}}